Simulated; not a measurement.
{"formula": "SrCa3V4O12", "space_group": "Pm", "property": "electric field gradients and quadrupole couplings", "method": {"name": "r²SCAN+U (U = 1 eV on V)", "program": "dft", "known_error": "In our tests on 74 crystals, none a known magnet or with a U, 83 quadrupole couplings lay typically 10% from the measured ones, but small ones can be far off, and in four salts with nearly degenerate d orbitals Fe's Mössbauer splittings were mostly 1.6 to 3 times too large."}, "notes": ["The gradients are for atoms at rest. Vzz is the tensor's principal value of largest size. A coupling is the size of eQVzz/h, for the isotope's tabulated quadrupole moment Q (Stone, IAEA, INDC(NDS)-0833, 2021). A site's number counts its element's sites in the structure's order.", "The gradients are those of the magnetic state, whose order, uneven filling of the orbitals or slight distortion can give a site a gradient or an asymmetry that the structure's symmetry forbids. Where it makes a site's atoms differ, the largest is given. An NQR line leaves out the hyperfine field of that order, which would split it.", "The remaining notes are on the crystal's structure and ground state.", "r²SCAN+U can choose the wrong magnetic order, or give one to a crystal that really has none.", "A U can give moments to a compound with one d electron that really has none, as it does the metal SrVO₃, and VO₂, whose ions really pair."], "caution": "Some of these results are doubtful; see the notes after them.", "structure": {"cell": {"a": 5.313, "b": 7.741, "c": 5.336, "beta": 90.1}, "sites": [["Sr", "1a", 0.0023, 0, -0.0004], ["Ca", "1a", 0.491, 0, 0.5027], ["Ca", "1b", 0.0506, 0.5, 0.0054], ["Ca", "1b", 0.5456, 0.5, 0.5043], ["V", "2c", 0.0192, 0.2525, 0.5052], ["V", "2c", 0.5206, 0.2531, 0.0031], ["O", "1a", 0.042, 0, 0.463], ["O", "1a", 0.5144, 0, 0.0616], ["O", "1b", 0.518, 0.5, 0.9422], ["O", "1b", 0.9982, 0.5, 0.562], ["O", "2c", 0.2447, 0.2346, 0.7909], ["O", "2c", 0.294, 0.2843, 0.2927], ["O", "2c", 0.738, 0.2193, 0.7022], ["O", "2c", 0.7968, 0.2789, 0.2058]], "relaxed_in": "r²SCAN+U (U = 1 eV on V)", "starting_structure": "a calculated one from the Materials Project"}, "values": {"sites": {"Sr": {"Vzz_1e21_V_per_m2": -3.09, "asymmetry": 0.59, "isotope": "87Sr", "quadrupole_coupling_size_MHz": 22.8, "highest_NQR_line_MHz": 3.69}, "Ca1": {"Vzz_1e21_V_per_m2": -2.53, "asymmetry": 0.34, "isotope": "43Ca", "quadrupole_coupling_size_MHz": 2.5, "highest_NQR_line_MHz": 0.529}, "Ca2": {"Vzz_1e21_V_per_m2": -1.38, "asymmetry": 0.76, "isotope": "43Ca", "quadrupole_coupling_size_MHz": 1.36, "highest_NQR_line_MHz": 0.274}, "Ca3": {"Vzz_1e21_V_per_m2": -2.33, "asymmetry": 0.36, "isotope": "43Ca", "quadrupole_coupling_size_MHz": 2.3, "highest_NQR_line_MHz": 0.487}, "V1": {"Vzz_1e21_V_per_m2": 4.07, "asymmetry": 0.81, "Vzz_axis": "at 20° to its shortest bond (to O)", "isotope": "51V", "quadrupole_coupling_size_MHz": 5.11, "highest_NQR_line_MHz": 1.02}, "V2": {"Vzz_1e21_V_per_m2": -3.46, "asymmetry": 0.76, "Vzz_axis": "towards a neighbouring O", "isotope": "51V", "quadrupole_coupling_size_MHz": 4.35, "highest_NQR_line_MHz": 0.875}, "O1": {"Vzz_1e21_V_per_m2": 5.27, "asymmetry": 0.4, "isotope": "17O", "quadrupole_coupling_size_MHz": 3.26, "highest_NQR_line_MHz": 0.949}, "O2": {"Vzz_1e21_V_per_m2": 4.91, "asymmetry": 0.44, "isotope": "17O", "quadrupole_coupling_size_MHz": 3.04, "highest_NQR_line_MHz": 0.88}, "O3": {"Vzz_1e21_V_per_m2": 4.97, "asymmetry": 0.3, "isotope": "17O", "quadrupole_coupling_size_MHz": 3.08, "highest_NQR_line_MHz": 0.907}, "O4": {"Vzz_1e21_V_per_m2": 4.85, "asymmetry": 0.48, "isotope": "17O", "quadrupole_coupling_size_MHz": 3.0, "highest_NQR_line_MHz": 0.865}, "O5": {"Vzz_1e21_V_per_m2": 3.25, "asymmetry": 0.67, "isotope": "17O", "quadrupole_coupling_size_MHz": 2.01, "highest_NQR_line_MHz": 0.563}, "O6": {"Vzz_1e21_V_per_m2": 3.1, "asymmetry": 0.37, "isotope": "17O", "quadrupole_coupling_size_MHz": 1.92, "highest_NQR_line_MHz": 0.561}, "O7": {"Vzz_1e21_V_per_m2": 3.29, "asymmetry": 0.56, "isotope": "17O", "quadrupole_coupling_size_MHz": 2.04, "highest_NQR_line_MHz": 0.579}, "O8": {"Vzz_1e21_V_per_m2": 2.83, "asymmetry": 0.5, "isotope": "17O", "quadrupole_coupling_size_MHz": 1.75, "highest_NQR_line_MHz": 0.503}}}, "ground_state": {"method": "r²SCAN+U", "program": "dft", "energy_above_hull_meV_per_atom": 20, "magnetic_order": "antiferromagnetic"}, "notes_on_the_results": {"notes": ["By Löwdin's projections, V1's d orbitals hold 3.19 electrons, and dxy + dx²−y² − (dxz + dyz)/2 − dz² is +0.51, with z along the axis of Vzz; V2's d orbitals hold 3.19 electrons, and dxy + dx²−y² − (dxz + dyz)/2 − dz² is −0.32, with z along the axis of Vzz. These counts move charge from anions to cations, so they compare only between sites with like neighbours, and to about 0.03 electron. A positive imbalance makes Vzz more positive, but uneven p orbitals, which aren't counted, often outweigh it.", "Where the asymmetry is near 1, Vzz's sign and axis say little.", "The remaining notes are on the crystal's structure and ground state.", "The electrons with a U may settle in several states, and this is the lowest that a search found in this cell."]}, "run_times": {"this_property": ["r²SCAN+U single point with electric field gradients (20 atoms, 192 k-points, spin-polarised): 86 s on 16 vCPUs (AMD EPYC).", "r²SCAN+U single point (20 atoms, 192 k-points, spin-polarised): 2.1 min on 16 vCPUs (AMD EPYC).", "Together these used 56 vCPU-minutes."]}}